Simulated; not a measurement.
{"formula": "Ni5GaP2", "space_group": "Immm", "property": "relaxed structure and formation energy", "method": {"name": "r²SCAN", "program": "dft", "known_error": "On compounds other than oxides and halides in our tests, it missed measured formation enthalpies by 0.06 eV per atom and volumes by 1.6% on average. Its competing phases and elements may have used any of our builds. Put on one zero, their energies agreed within 0.13 meV per atom in nine of ten, but about one magnetic run in fifty ended in another state."}, "notes": ["The hull is built from a list of measured and predicted phases of these elements, in the same method. Most of those were relaxed by a learned potential and then loosely by DFT, which in a few left the potential's cell as it was.", "In our tests the cohesive energies of 22 transition metals missed by 0.4 eV per atom on average, and a compound carries its elements' errors in proportion.", "The states at the Fermi level are averaged over about 0.1 eV.", "A label such as Ni1 counts that element's sites, in the structure's order.", "Our list of phases has no other structure of this formula, so none was compared."], "caution": "Some of these results are doubtful; see the notes after them.", "values": {"formation_energy_eV_per_atom": -0.439, "energy_above_hull_meV_per_atom": 59, "cohesive_energy_eV_per_atom": 4.55, "band_gap_eV": 0.0, "states_at_fermi_level_per_eV_per_atom": 0.55, "unenhanced_sommerfeld_coefficient_mJ_per_K2_per_mol_of_atoms": 1.31, "density_g_per_cm3": 7.49, "volume_Å3_per_atom": 11.77, "magnetic_order": "none", "dimensions_of_bonding": 3, "is_polar": false, "nearest_neighbours_Å": {"Ni–P": 2.18, "Ni–Ga": 2.53}, "neighbours": {"Ni1": "2 P at 2.19 Å (180° apart), 2 Ga at 2.53 Å and 8 Ni at 2.55 Å", "Ni2": "3 P (1 at 2.18 and 2 at 2.30 Å), 5 Ni at 2.50 to 2.74 Å and 2 Ga at 2.56 Å", "Ga": "10 Ni (2 at 2.53 and 8 at 2.56 Å)", "P": "7 Ni (2 at 2.18, 1 at 2.19 and 4 at 2.30 Å)"}, "shortest_distances_of_other_pairs_Å": {"Ga–Ga": 3.5}, "lowest_mixture_of_other_formulas": [{"formula": "Ni2P", "space_group": "Fm-3m", "share_of_atoms": 0.696, "formation_energy_eV_per_atom": -0.524, "structure_is_from": "Alexandria"}, {"formula": "Ni2Ga3", "space_group": "P-3m1", "share_of_atoms": 0.179, "formation_energy_eV_per_atom": -0.426, "structure_is_from": "the Materials Project"}, {"formula": "Ni5GaP", "space_group": "P4/mmm", "share_of_atoms": 0.125, "formation_energy_eV_per_atom": -0.449, "structure_is_by_analogy": true}], "energy_above_that_mixture_meV_per_atom": 59}, "structure": {"cell": {"a": 3.498, "b": 5.054, "c": 10.657}, "sites": [["Ni", "2a", 0, 0, 0], ["Ni", "8l", 0, 0.253, 0.3713], ["Ga", "2d", 0.5, 0, 0.5], ["P", "4i", 0, 0, 0.205]], "relaxed_in": "r²SCAN", "before_relaxation": {"source": "a calculated one from the Alexandria database", "space_group": "Immm", "cell": {"a": 2.854, "b": 6.037, "c": 11.121}, "sites": [["Ni", "2a", 0, 0, 0], ["Ni", "8l", 0, 0.2228, 0.354], ["Ga", "2d", 0.5, 0, 0.5], ["P", "4i", 0, 0, 0.1961]]}}, "notes_on_the_results": {"notes": ["DFT reaches this structure both by itself and after a learned potential has taken the relaxation's first steps. No distortion of lower symmetry was looked for, except any that an order of spins or orbitals brings, so the crystal may be unstable against one.", "The crystal's relaxation moved far from the starting structure.", "Through its 2 P, Ni1 shares corners with 12 Ni (Ni–P–Ni 69 to 144°). Through its 3 P, Ni2 shares edges with 3 Ni, and corners with 12 Ni (Ni–P–Ni 69 to 144°). That count leaves out Ga.", "The formation energy is relative to ferromagnetic fcc Ni, α-Ga and black P (measured enthalpies usually start from red P or else from white P, which lies higher).", "The Ni₂P in the mixture lies 33 meV per atom below a measured form, which is in space group P-62m (COD 1537576).", "No lower state came from starting with parallel or opposed spins."]}, "run_times": {"relaxation_and_ground_state": ["The learned potential PET-OMat, first guess at the structure, which DFT may not use (8 atoms): 10 s on 4 vCPUs (AMD EPYC).", "r²SCAN single point, 12 runs: from 12 s (8 atoms, 120 k-points, spin-polarised) to 36 s (16 atoms, 160 k-points, spin-polarised, light settings) on 4 vCPUs (Intel Xeon), summing to 4.9 min.", "r²SCAN relaxation, 4 runs (8 atoms): from 7 s (432 k-points, 4 steps) to 17 s (432 k-points, 6 steps) on 16 vCPUs, summing to 52 s.", "r²SCAN relaxation (8 atoms, 160 k-points, 5 steps): 16 s on 4 vCPUs (Intel Xeon).", "r²SCAN single point with band energies (8 atoms, 480 k-points, bands at 408 k-points): 15 s on 16 vCPUs (Intel Xeon).", "Together these used 39 vCPU-minutes."]}}